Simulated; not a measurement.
{"formula": "ScPdCuAu", "space_group": "F-43m", "property": "Bader charges", "method": {"name": "r²SCAN, with Bader's analysis of the density", "program": "our DFT code", "known_error": "In our tests on over 100 crystals, our DFT code's and VASP's mean charges of an element differed by 0.01 e in the median, and by about 0.3 e at most, in perchlorates, where our DFT code's match a calculation with all the electrons."}, "notes": ["A Bader charge is not an oxidation state: in a salt it's usually smaller, and in an alloy it also counts how the atoms share the space.", "Our own script averages the atoms' charges, and gives any maximum of the density on a bond between two like atoms of a non-metal or metalloid to those atoms.", "Electrons between the atoms, as in an electride, count as an atom's unless the density has a maximum there.", "The values leave out spin–orbit coupling."], "structure": {"cell": {"a": 6.358}, "sites": [["Sc", "4a", 0, 0, 0], ["Pd", "4c", 0.25, 0.25, 0.25], ["Cu", "4b", 0.5, 0.5, 0.5], ["Au", "4d", 0.75, 0.75, 0.75]], "relaxed_in": "r²SCAN", "starting_structure": "a calculated one from the Alexandria database"}, "values": {"mean_charges_e": {"Sc": 1.68, "Pd": -0.74, "Cu": 0.08, "Au": -1.03}, "mean_basin_volumes_Å3": {"Sc": 9.9, "Pd": 19.3, "Cu": 13.0, "Au": 22.0}}, "ground_state": {"method": "r²SCAN", "program": "our DFT code", "energy_above_hull_meV_per_atom": 121, "magnetic_order": "none"}, "run_times": {"this_property": ["Our DFT code, r²SCAN single point with Bader charges (4 atoms, 15×15×15 k-mesh): 33 s on 4 vCPUs (Intel Xeon)."]}}